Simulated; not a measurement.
{"formula": "Y3Mg3RhIrCu", "space_group": "P-6", "property": "relaxed structure and formation energy", "method": {"name": "r²SCAN", "program": "dft", "known_error": "On alloys and other crystals with few anions or none in our tests, it missed measured formation enthalpies by 0.05 eV per atom and volumes by 1.5% on average. Its competing phases and elements may have used one too. Put on one zero, their energies agreed within 0.13 meV per atom in nine of ten, but about one magnetic run in fifty ended in another state."}, "notes": ["A learned potential took the relaxation's first steps, and DFT finished it. No distortion of lower symmetry was looked for, except any that an order of spins or orbitals brings, so the crystal may be unstable against one.", "The values with spin–orbit coupling rest on a further run, with no atom moved. All the others leave it out.", "The hull is built from a list of measured and predicted phases of these elements, in the same method. Most of those were relaxed by a learned potential and then loosely by DFT, which in a few left the potential's cell as it was.", "In our tests the cohesive energies of 22 transition metals missed by 0.4 eV per atom on average, and a compound carries its elements' errors in proportion.", "The states at the Fermi level are averaged over about 0.1 eV.", "Our list of phases has no other structure of this formula, so none was compared."], "structure": {"cell": {"a": 7.344, "c": 3.983}, "sites": [["Y", "3j", 0.0856, 0.3367, 0], ["Mg", "3k", 0.4218, 0.3333, 0.5], ["Rh", "1b", 0, 0, 0.5], ["Ir", "1d", "1/3", "2/3", 0.5], ["Cu", "1e", "2/3", "1/3", 0]], "relaxed_in": "r²SCAN", "before_relaxation": {"source": "a calculated one from the Open Quantum Materials Database", "space_group": "P-6", "cell": {"a": 7.417, "c": 3.964}, "sites": [["Y", "3j", 0.0838, 0.3364, 0], ["Mg", "3k", 0.4193, 0.3338, 0.5], ["Rh", "1b", 0, 0, 0.5], ["Ir", "1d", "1/3", "2/3", 0.5], ["Cu", "1e", "2/3", "1/3", 0]]}}, "values": {"formation_energy_eV_per_atom": -0.527, "energy_above_hull_meV_per_atom": 0, "cohesive_energy_eV_per_atom": 4.3, "band_gap_eV": 0.0, "states_at_fermi_level_per_eV_per_atom": 0.63, "unenhanced_sommerfeld_coefficient_mJ_per_K2_per_mol_of_atoms": 1.48, "density_g_per_cm3": 6.23, "volume_Å3_per_atom": 20.67, "magnetic_order": "none", "formation_energy_with_spin_orbit_eV_per_atom": -0.522, "band_gap_with_spin_orbit_eV": 0.0, "states_at_fermi_level_with_spin_orbit_per_eV_per_atom": 0.64, "dimensions_of_bonding": 3, "is_polar": false, "nearest_neighbours_Å": {"Mg–Cu": 2.68, "Mg–Ir": 2.83, "Mg–Rh": 2.83, "Y–Ir": 2.96}, "neighbours": {"Y": "2 Ir at 2.96 Å, 2 Rh at 2.99 Å, 1 Cu at 3.06 Å and 6 Mg (2 at 3.18, 2 at 3.32 and 2 at 3.34 Å)", "Mg": "2 Cu at 2.68 Å, 1 Rh at 2.83 Å, 1 Ir at 2.83 Å, 2 Mg at 3.11 Å and 6 Y (2 at 3.18, 2 at 3.32 and 2 at 3.34 Å)", "Rh": "3 Mg at 2.83 Å and 6 Y at 2.99 Å", "Ir": "3 Mg at 2.83 Å and 6 Y at 2.96 Å", "Cu": "6 Mg at 2.68 Å and 3 Y at 3.06 Å"}, "shortest_distances_of_other_pairs_Å": {"Y–Y": 3.78, "Rh–Rh": 3.98, "Ir–Ir": 3.98, "Cu–Cu": 3.98}, "lowest_mixture_of_other_formulas": [{"formula": "Y3Mg3Ir2Cu", "space_group": "P-62m", "share_of_atoms": 0.5, "formation_energy_eV_per_atom": -0.544, "structure_is_from": "OQMD"}, {"formula": "YMgRh", "space_group": "Pnma", "share_of_atoms": 0.333, "formation_energy_eV_per_atom": -0.664, "structure_is_by_analogy": true}, {"formula": "Y2MgCu2", "space_group": "P4/mbm", "share_of_atoms": 0.106, "formation_energy_eV_per_atom": -0.232, "structure_is_from": "the Materials Project"}, {"formula": "Y5Mg13Cu5", "space_group": "Cmcm", "share_of_atoms": 0.061, "formation_energy_eV_per_atom": -0.157, "structure_is_from": "the Materials Project"}], "energy_above_that_mixture_meV_per_atom": 0}, "notes_on_the_results": {"notes": ["The formation energy is relative to hcp Y (ferromagnetic in r²SCAN, unlike the real metal; the moments lower that metal by about 40 meV per Y atom), hcp Mg, fcc Rh, fcc Ir and fcc Cu.", "No lower state came from starting with parallel or opposed spins."]}, "run_times": {"relaxation_and_ground_state": ["The learned potential PET-MAD, first guess at the structure, which DFT may not use (9 atoms): 15 s on 4 vCPUs (Intel Xeon).", "r²SCAN single point, 9 runs (9 atoms): from 13 s (225 k-points, light settings) to 28 s (637 k-points) on 4 vCPUs (AMD EPYC), summing to 2.8 min.", "r²SCAN single point, 5 runs (spin-polarised, light settings): from 17 s (9 atoms, 225 k-points) to 48 s (18 atoms, 180 k-points) on 16 vCPUs (AMD EPYC), summing to 2.9 min.", "r²SCAN relaxation (9 atoms, 250 k-points, 4 steps): 10 s on 16 vCPUs (AMD EPYC).", "r²SCAN single point with band energies (9 atoms, 270 k-points, bands at 161 k-points): 12 s on 16 vCPUs (AMD EPYC).", "r²SCAN single point with density of states (9 atoms, 128 k-points, 1,024-point k-mesh for the density of states): 17 s on 4 vCPUs (AMD EPYC).", "r²SCAN+SOC single point with density of states (9 atoms, 128 k-points, 1,024-point k-mesh for the density of states): 32 s on 16 vCPUs (AMD EPYC).", "Together these used 73 vCPU-minutes."]}}